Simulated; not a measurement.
{"formula": "K2FeF4", "space_group": "I4/mmm", "property": "band gap and magnetic moments under pressure", "method": {"name": "r²SCAN+U (U = 2.5 eV on Fe), from cells of slightly less and more volume with the shape and atoms relaxed, at 0 K", "program": "dft", "known_error": "In our tests of r²SCAN on nine mostly stiff crystals without moments, the gap's dE/d ln V was on average 1.0 eV from the measured one and its dE/dP 7 meV per GPa, though a soft crystal's error per GPa can be many times that, and those tests say nothing of a magnet's slopes."}, "notes": ["The remaining notes are on the crystal's structure and ground state.", "In our tests on five chlorides and bromides, the gap in r²SCAN with a U was up to 1.5 eV too narrow. We have tested no fluoride, whose gap may be several eV too narrow.", "r²SCAN+U can choose the wrong magnetic order, or give one to a crystal that really has none."], "structure": {"cell": {"a": 4.175, "c": 12.849}, "sites": [["K", "4e", 0, 0, 0.3584], ["Fe", "2a", 0, 0, 0], ["F", "4c", 0, 0.5, 0], ["F", "4e", 0, 0, 0.1565]], "relaxed_in": "r²SCAN+U (U = 2.5 eV on Fe)", "starting_structure": "a calculated one from the Materials Cloud three-dimensional crystals database, as copied in the data set Massive Atomic Diversity"}, "values": {"gap_slope_with_pressure_meV_per_GPa": 36.0, "gap_slope_with_log_volume_eV": -1.75, "least_direct_gap_slope_with_log_volume_eV": -1.72, "log_moment_slope_with_log_volume": 0.03, "hydrostatic_bulk_modulus_GPa": 48.6}, "ground_state": {"method": "r²SCAN+U", "program": "dft", "energy_above_hull_meV_per_atom": 0, "band_gap_eV": 3.04, "magnetic_order": "antiferromagnetic"}, "notes_on_the_results": {"notes": ["With 2% less and more volume (steps of 0.02 in ln V), and the shape and atoms relaxed, in the same magnetic order, the pressure changes by +1.02 and −0.92 GPa, which is a bulk modulus of 48.6 GPa. Each 1% of volume changes a by 0.35% and c by 0.30%.", "The r²SCAN+U gap changes by +37 meV when squeezed and by −33 meV when stretched, so dE/d ln V is −1.75 eV and dE/dP is 36.0 meV per GPa.", "The least direct gap changes by +36 meV when squeezed and by −33 meV when stretched, so its dE/d ln V is −1.72 eV and its dE/dP is 35.3 meV per GPa.", "The integral of the spin density's size, which is 0.56 μB per atom, changes by −0.07% when squeezed and by +0.07% when stretched, so d ln m/d ln V is 0.03."]}, "run_times": {"this_property": ["r²SCAN+U relaxation in a fixed cell, 6 runs (14 atoms, 200 k-points, spin-polarised): from 14 s (1 step) to 22 s (4 steps) on 16 vCPUs (AMD EPYC), summing to 1.9 min.", "r²SCAN+U single point with band energies, 3 runs (14 atoms, 200 k-points, bands at 36 k-points, spin-polarised): 13 to 16 s each on 16 vCPUs (AMD EPYC), summing to 43 s.", "Together these used 41 vCPU-minutes."]}}